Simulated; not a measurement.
{"material": "amorphous Y₃₈Zn₃₆Si₂₆ oxide", "nominal_atomic_percent": {"O": 59.18, "Si": 10.61, "Y": 15.51, "Zn": 14.69}, "how_its_cells_were_made": "The learned potential PET-MAD-S 1.6 cooled 6 melts of about 102 atoms (starting temperature 3500 to 4200 K) at 78 to 92 K/ps, with its pressure corrected to DFT's, to 45% of their starting temperature, and then to 300 K in a few ps. VASP, in r²SCAN+rVV10 without spin, then relaxed each glass's atoms and volume at 0 K. Springs kept the hot anions from pairing. So fast a quench leaves more disorder than a real glass has, and the composition may really crystallise or unmix.", "cells": 6, "density": {"method": "The volume that VASP's r²SCAN+rVV10 gave after the learned potential's quench.", "known_error": "It was 4% from the measured density (root mean square) in 45 oxide glasses and dense films.", "g_per_cm3": 4.56}, "thermal_conductivity": {"method": "Calculated by the harmonic theory of Allen and Feldman, in r²SCAN+rVV10 without spin, by our plane-wave PAW DFT code. That relaxed each cell's atoms again at its volume, to 0.003 eV/Å, and found its force constants by perturbation theory, at 500 eV and Γ. They were interpolated to 4×4×4 wavevectors, with the long-ranged forces of the Born charges. A mode's diffusivity sums its couplings to the others by the heat flux, and we gave that sum's delta function a Gaussian's standard deviation of 1 to 1.1 meV, which is four spacings of the lower half of the modes. The modes have Bose–Einstein statistics, and the structure is frozen at every temperature. Anharmonicity, the long free paths of sound waves, any electrons' heat and a film's interfaces are left out.", "known_error": "It usually reads low, and it failed its check on films. For about 55 bulk oxide glasses at room temperature, it gave a median 0.8 of the measured value, and 0.65 to 1.1 for eight in ten. About a quarter of those were measured as diffusivities, which we multiplied by our own heat capacities. For 19 oxide and nitride films the median was 0.8 too, but that range was 0.5 to 1.6, and it predicted the changes between one laboratory's films no better than assuming none. In–Zn and In–Ga–Zn oxides read 0.45 to 0.75, and no oxide of Hf or Zr could be checked. Other temperatures are nearly unchecked, and the cold values can be much lower still, as Si₃N₄'s was at 100 K.", "numerical_tests": "In tests on three to fourteen oxide cells each, other k-points, a higher cutoff or HSE06 moved the value at 300 K by under 2%. Twice the atoms moved Al₂O₃'s by 2%, and SiO₂'s by −1 ± 8%. VASP's force constants, with our own sum, agreed within 3% in two cells.", "cautions": ["Some of these results are doubtful; see the notes after them."], "at_300_k_w_per_m_k": 0.749, "its_standard_error_over_the_cells": 0.01, "by_cell_at_300_k_w_per_m_k": {"1": 0.711, "2": 0.775, "3": 0.738, "4": 0.743, "5": 0.743, "6": 0.783}, "thermal_diffusivity_at_300_k_mm2_per_s": 0.321, "by_temperature_w_per_m_k": {"100 K": 0.43, "150 K": 0.563, "200 K": 0.649, "250 K": 0.708, "300 K": 0.749, "400 K": 0.8, "500 K": 0.829, "600 K": 0.847}, "notes_on_the_results": {"cautions": ["In cell 4, some interpolated modes away from Γ are imaginary, and are left out."]}}, "minimum_thermal_conductivity": {"method": "Cahill and Pohl's formula, for comparison, with the speeds of sound from Voigt's averages of VASP's r²SCAN+rVV10 elastic constants. For those a learned potential proposed how the ions follow a strain.", "known_error": "For about 75 oxides and nitrides, the value at 300 K was a median 1.0 times the measured one, and 0.7 to 1.6 for eight in ten. Such cells' Young's moduli average about a fifth under the measured ones, so the speeds are probably a tenth low.", "longitudinal_and_transverse_speeds_km_per_s": [5.5, 2.81], "at_300_k_w_per_m_k": 0.98, "at_high_temperature_w_per_m_k": 1.1}, "thermodynamics": {"method": "Our harmonic sums over the same r²SCAN+rVV10 modes of our DFT code, at constant volume.", "known_error": "They weren't checked against measurements. They leave out anharmonicity, expansion, the glass transition and the configurational entropy.", "heat_capacity_j_per_g_k": {"100 K": 0.224, "150 K": 0.329, "200 K": 0.408, "250 K": 0.467, "300 K": 0.512, "400 K": 0.572, "500 K": 0.608, "600 K": 0.631}, "vibrational_entropy_at_300_k_j_per_k_and_mole_of_atoms": 19.9, "zero_point_energy_mev_per_atom": 72.6}, "vibrations": {"method": "Our sums over the same harmonic r²SCAN+rVV10 modes and Allen–Feldman diffusivities of our DFT code, with the cells pooled. A participation ratio is 1 where all atoms share a mode's energy equally.", "known_error": "They weren't checked against measurements. In four cells of various glasses, VASP's wavenumbers agreed within about 5 cm⁻¹ (root mean square). So small a cell describes the lowest band poorly, and overstates a localised mode's participation ratio.", "columns": ["per cent of the modes", "their mean diffusivity in mm²/s", "per cent of the conductivity at 300 K", "their mean participation ratio at Γ", "per cent of the infrared intensity at Γ, by the Born charges of every cell"], "by_wavenumber_per_cm": {"0 to 100": [9.2, 0.582, 22.4, 0.26, 1.1], "100 to 200": [20.5, 0.427, 35.4, 0.35, 5.3], "200 to 300": [16.3, 0.286, 17.6, 0.39, 13.4], "300 to 400": [13.1, 0.201, 8.9, 0.29, 16.2], "400 to 500": [11.9, 0.222, 7.7, 0.3, 15.7], "500 to 600": [10.9, 0.214, 5.8, 0.27, 9.2], "600 to 700": [4.4, 0.095, 0.9, 0.09, 3.7], "700 to 800": [0.9, 0.017, 0.0, 0.05, 1.3], "800 to 900": [4.8, 0.056, 0.3, 0.07, 10.7], "900 to 1000": [6.0, 0.144, 0.8, 0.12, 16.3], "1000 to 1100": [2.1, 0.168, 0.3, 0.07, 6.8], "1100 to 1200": [0.1, 0.026, 0.0, 0.02, 0.2]}}, "dielectric_response": {"method": "Perturbation theory in r²SCAN+rVV10 by our DFT code, on a shifted 2×2×2 mesh, with the ions' part from the harmonic modes at Γ. One soft mode can dominate that part in a cell, so these are medians over every cell.", "known_error": "These weren't themselves checked against measurements. In 356 oxide cells both constants were a median 2% above those of a method in VASP, whose static constant erred by about 25% against measured oxides. That one was 1.6 to 1.8 times too high for five of nine films with much La or Zr, and only 0.4 to 0.6 of the four highest measured constants, those of Nb₂O₅, SrTa₂O₆, LaLuO₃ and a bismuth borate.", "electronic_dielectric_constant": 3.39, "static_dielectric_constant": 12.7, "mean_born_charges_e": {"O": -2.04, "Si": 3.16, "Y": 3.7, "Zn": 2.01}}, "run_times": ["r²SCAN+rVV10 relaxation, perturbation theory with a field and Allen–Feldman sums in our DFT code, 6 runs (100 to 103 atoms): 583 to 718 s each on 16 vCPUs (AMD EPYC)."]}